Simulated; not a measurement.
{"formula": "TiMn", "space_group": "Fd-3m", "property": "plasma frequency and Fermi velocity", "method": {"name": "r²SCAN", "program": "The DFT code and BoltzTraP2 26.3.1", "known_error": "In our tests on 28 metals, its plasma frequencies missed the measured ones by 13% in the median and were mostly too high, most of all in the magnets Fe and FeSn, at 1.7 and 2.6 times the measured."}, "notes": ["BoltzTraP2 interpolated the bands from 120 irreducible k-points. The sums over the Fermi surface are at 300 K, without spin–orbit coupling. The plasma frequency is Drude's, unscreened. All electrons are taken to have one mean free path λ, which isn't calculated. Correlations that make electrons heavier are left out.", "These are the figures of the magnetic order that is given, and can change much with that order.", "The remaining notes are on the crystal's structure and ground state.", "r²SCAN can give a metal moments that are too large, or that the real one lacks, and can choose the wrong order.", "r²SCAN's large moments on Mn made several metals' volumes over 5% too large in our tests."], "caution": "The crystal's structure or ground state is in some doubt; see the notes after the results.", "values": {"plasma_frequency_eV": 3.9, "rms_fermi_velocity_1e5_m_per_s": 3.24, "resistivity_times_mean_free_path_1e-16_ohm_m2": 11.6, "spin_polarisation_of_current_percent": 53}, "structure": {"origin_choice": 2, "cell": {"a": 6.364}, "sites": [["Ti", "8a", 0.125, 0.125, 0.125], ["Mn", "8b", 0.375, 0.375, 0.375]], "relaxed_in": "r²SCAN", "starting_structure": "a calculated one from the Alexandria database"}, "ground_state": {"method": "r²SCAN", "program": "dft", "energy_above_hull_meV_per_atom": 16, "magnetic_order": "ferrimagnetic"}, "notes_on_the_results": {"notes": ["The mean plasma frequency is 3.40 eV for the majority spin and 1.90 eV for the minority spin, which add in squares. In these sums the two spins have 0.42 and 0.47 states per eV and atom, with root-mean-square velocities of 4.12 and 2.17 × 10⁵ m/s. With one relaxation time, the current's spin polarisation is 53%, in favour of the majority spin.", "The remaining notes are on the crystal's structure and ground state.", "The crystal's relaxation moved far from the starting structure.", "The crystal's relaxation began in space group Imma with 4 atoms in the primitive cell, and ended within 0.03 Å of the higher symmetry of space group Fd-3m.", "The crystal lies 16 meV per atom above another structure of this formula, one built by analogy in space group Pm-3m."]}, "run_times": {"this_property": ["r²SCAN single point with band energies, 3 runs (4 atoms, 15×15×15 k-mesh, spin-polarised): from 31 s (bands at 47 k-points) to 42 s (bands at 320 k-points) on 4 vCPUs (Intel Xeon), summing to 1.9 min.", "BoltzTraP2, band interpolation and Boltzmann transport, 2 runs (4 atoms, 9 bands): 12 s (47 irreducible k-points) and 12 s (120 irreducible k-points) on 4 vCPUs (AMD EPYC).", "Together these used 9.1 vCPU-minutes."]}}